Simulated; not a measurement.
{"formula": "Th3Ni4Si4", "space_group": "Immm", "property": "orbital make-up of the electronic states", "method": {"name": "r²SCAN, with Löwdin's projections of the states", "program": "our DFT code", "known_error": "In our tests on 61 crystals, our DFT code and VASP agreed within 0.05 eV on a centre and 1 point on a share nine times in ten, but another choice of orbitals often changes a share by 10 to 60% of itself, and typically moves a centre by 0.1 eV, or by 0.3 for an early metal's d and 0.7 for a metal's p."}, "notes": ["Our DFT code projects the states on free atoms' orbitals, made orthogonal by Löwdin's method, and our own script averages over energy, so counts and shares are approximate.", "A shell's centre is the mean energy of the middle 80% of its filled states, over all its element's atoms, and its marks are the means around their 10% and 90% points. Its count includes its share of the bonds, so a formally empty shell has one too.", "Energies are from the Fermi level, and states are counted down to −12 eV, or −17 for Th 6d and Si 3p. A shell may have gaps between its marks, so its centre is a mean and needn't be a level. Weight in a distant band can pull a mark far out, and the centre too.", "Densities of states are of both spins, and are converged to about 5%, except beside narrow peaks and in dips. Those at the Fermi level are averaged over about 0.1 eV, so beside a steep edge they take in its tail.", "The rest of the states lies in shells that aren't named, such as most elements' outer s, or in no orbital, as between the atoms. Most metals' empty p shells aren't projected on, so their neighbours' counts and shares take in part of that weight.", "The d shell of Th is wide enough to take in part of the neighbours' states, so its weight in the filled states and at the Fermi level can be too high.", "The f shell of Th is empty in the free atom, so its count is mixed in from other states, and its weight in the filled states and at the Fermi level depends much on the projection.", "These states are calculated without spin–orbit coupling, which would split Th 5f and Th 6d."], "structure": {"cell": {"a": 4.087, "b": 4.109, "c": 23.196}, "sites": [["Th", "2a", 0, 0, 0], ["Th", "4j", 0.5, 0, 0.1525], ["Ni", "4i", 0, 0, 0.2485], ["Ni", "4j", 0.5, 0, 0.4024], ["Si", "4i", 0, 0, 0.4476], ["Si", "4j", 0.5, 0, 0.3012]], "relaxed_in": "r²SCAN", "starting_structure": "a calculated one from the Open Quantum Materials Database"}, "values": {"filled_shells": {"Th 6d": {"electrons_per_atom": 2.9, "centre_eV": -2.63, "lower_mark_eV": -7.3, "upper_mark_eV": -0.4}, "Th 5f": {"electrons_per_atom": 0.5, "centre_eV": -1.83, "lower_mark_eV": -4.8, "upper_mark_eV": -0.3}, "Ni 3d": {"electrons_per_atom": 8.8, "centre_eV": -2.16, "lower_mark_eV": -3.5, "upper_mark_eV": -0.9}, "Si 3p": {"electrons_per_atom": 2.9, "centre_eV": -3.0, "lower_mark_eV": -5.3, "upper_mark_eV": -0.6}}, "states_at_the_fermi_level_per_eV_per_atom": 0.6, "mean_states_per_eV_per_atom_in_ranges_from_the_fermi_level": {"−1.5 to 0 eV": 0.84, "−0.3 to 0 eV": 0.65, "0 to 0.3 eV": 0.47, "0 to 1.5 eV": 0.42}, "shares_at_the_fermi_level_percent": {"Ni 3d": 33, "Th 6d": 31, "Si 3p": 19, "Th 5f": 8, "the rest": 9}, "states_at_the_fermi_level_per_eV_per_atom_of_its_element": {"Th 6d": 0.69, "Th 5f": 0.17, "Ni 3d": 0.55, "Si 3p": 0.31}}, "ground_state": {"method": "r²SCAN", "program": "our DFT code", "energy_above_hull_meV_per_atom": 0, "magnetic_order": "none"}, "notes_on_the_results": {"notes": ["Within 1.5 eV of the Fermi level the density of states, per eV and atom and averaged over about 0.1 eV, is highest (1.15) at −0.55 eV. Within 1.5 eV of the Fermi level it is lowest (0.24) at +1.20 eV."]}, "run_times": {"this_property": ["Our DFT code, r²SCAN single point with density of states (11 atoms, 9×9×9 k-mesh, 16×16×16 k-mesh for the density of states): 90 s on 16 vCPUs (Intel Xeon)."]}}